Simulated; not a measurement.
{"formula": "Sc4O", "space_group": "Pm-3m", "property": "magnetic moments under pressure", "method": {"name": "r²SCAN, from cells of slightly less and more volume with the shape and atoms relaxed, at 0 K", "program": "dft", "known_error": "In our tests of r²SCAN on three strongly magnetic metals, the net moment's fall with pressure was within 12% of the measured one in two of them, but three times too small in YFe₂, and in 29 crystals whose d ln m/d ln V was 1 or more, another meta-GGA found no magnetic order in half, and typically differed by a factor of two in the rest."}, "notes": ["The remaining notes are on the crystal's structure and ground state.", "r²SCAN can give a metal moments that are too large, or that the real one lacks, and can choose the wrong order."], "caution": "The crystal's structure or ground state is in some doubt; see the notes after the results.", "structure": {"cell": {"a": 4.568}, "sites": [["Sc", "1a", 0, 0, 0], ["Sc", "3c", 0, 0.5, 0.5], ["O", "1b", 0.5, 0.5, 0.5]], "relaxed_in": "r²SCAN", "starting_structure": "a calculated one from the Alexandria database"}, "values": {"log_moment_slope_with_log_volume": 0.84, "hydrostatic_bulk_modulus_GPa": 82.7}, "ground_state": {"method": "r²SCAN", "program": "dft", "energy_above_hull_meV_per_atom": 88, "magnetic_order": "ferromagnetic"}, "notes_on_the_results": {"notes": ["With 2% less and more volume (steps of 0.02 in ln V), and the shape and atoms relaxed, in the same magnetic order, the pressure changes by +1.72 and −1.59 GPa, which is a bulk modulus of 82.7 GPa.", "The integral of the spin density's size, which is 0.70 μB per atom, changes by −1.59% when squeezed and by +1.77% when stretched, so d ln m/d ln V is 0.84. The net moment changes by −0.051 and +0.057 μB per formula unit.", "The remaining notes are on the crystal's structure and ground state.", "Another structure of this formula, one from Alexandria in space group Cmce, lies 68 meV per atom below the crystal."]}, "run_times": {"this_property": ["r²SCAN relaxation in a fixed cell, 3 runs (5 atoms, 11×11×11 k-mesh, spin-polarised, 1 step): 5 to 7 s each on 16 vCPUs, summing to 19 s."]}}